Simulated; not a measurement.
{"formula": "V6Au", "space_group": "R-3", "property": "Mössbauer parameters", "of": {"nucleus": "197Au"}, "method": {"name": "r²SCAN", "program": "dft", "known_error": "Those of linear gold(I) were 11 to 38% too small, and those of square-planar gold(III) up to 1.9 mm/s off, most of all where the measured one is near zero."}, "notes": ["Spin–orbit coupling is left out, which can move the gradients at and beside Au. In our tests it moved some heavy elements' by next to nothing, and Bi's in Bi₂Se₃ by over half.", "The line was fitted to shifts from −1.47 to +2.45 mm/s, so one outside that range may be further off."], "values": {"sites": {"Au": {"isomer_shift_mm_per_s": null, "quadrupole_splitting_mm_per_s": 0.4, "Vzz_1e21_V_per_m2": 3.73, "asymmetry": 0, "Vzz_axis": "along c (towards a neighbouring Au)"}}}, "structure": {"cell": {"a": 11.218, "c": 2.658}, "sites": [["V", "18f", 0.0513, 0.2484, 0.6487], ["Au", "3a", 0, 0, 0]], "relaxed_in": "r²SCAN", "starting_structure": "a guess, made by putting other elements into another crystal's structure, and relaxing or resizing it with learned potentials"}, "ground_state": {"method": "r²SCAN", "program": "dft", "energy_above_hull_meV_per_atom": 17, "magnetic_order": "none"}, "notes_on_the_results": {"notes": ["The parameters are for atoms at rest. Velocities are for the γ ray of 77.3 keV. The splitting has the sign of eQVzz, for the ground level's tabulated quadrupole moment Q of +547 mb (Stone, IAEA, INDC(NDS)-0833, 2021).", "At Au the isomer shift comes out as +4.25 mm/s.", "By Löwdin's projections in the DFT code, Au's d orbitals hold 9.51 electrons, and dxy + dx²−y² − (dxz + dyz)/2 − dz² is −0.03, with z along the axis of Vzz. These counts move charge from anions to cations, so they compare only between sites with like neighbours, and to about 0.03 electron. A positive imbalance makes Vzz more positive, but uneven p orbitals, which aren't counted, often outweigh it.", "The isomer shift is against a source in Pt, from the density at the nucleus by a straight line that is fitted to the measured shifts of 12 sites. It misses those by nearly a fifth of their range, so the shift isn't given as a value."]}, "run_times": {"this_property": ["r²SCAN single point with electric field gradients (7 atoms, 5,103 k-points): 1.8 min on 4 vCPUs (Intel Xeon).", "r²SCAN single point with electric field gradients on a coarser k-mesh as a check (7 atoms, 2,160 k-points): 54 s on 4 vCPUs (Intel Xeon).", "r²SCAN single point (7 atoms, 1,000 k-points): 22 s on 4 vCPUs (AMD EPYC).", "Together these used 12 vCPU-minutes."]}}